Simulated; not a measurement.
{"formula": "Rb2KNaH4", "space_group": "Cmcm", "property": "relaxed structure and formation energy", "method": {"name": "r²SCAN", "program": "dft", "known_error": "On compounds other than oxides and halides in our tests, it missed measured formation enthalpies by 0.06 eV per atom and volumes by 1.6% on average. Its competing phases and elements may have used any of our builds. Put on one zero, their energies agreed within 0.13 meV per atom in nine of ten, but about one magnetic run in fifty ended in another state."}, "notes": ["A learned potential took the relaxation's first steps, and DFT finished it. No distortion of lower symmetry was looked for, except any that an order of spins or orbitals brings, so the crystal may be unstable against one.", "The hull is built from a list of measured and predicted phases of these elements, in the same method. Most of those were relaxed by a learned potential and then loosely by DFT, which in a few left the potential's cell as it was.", "The formation energy leaves out zero-point energy, which matters with so much hydrogen.", "A label such as H1 counts that element's sites, in the structure's order.", "The formation energy is relative to bcc Rb, bcc K, bcc Na and H₂ molecules.", "Our list of phases has no other structure of this formula, so none was compared.", "The gap in r²SCAN is typically 20 to 30% too narrow, by our tests."], "values": {"formation_energy_eV_per_atom": -0.209, "energy_above_hull_meV_per_atom": 65, "cohesive_energy_eV_per_atom": 1.8, "band_gap_eV": 3.25, "gap_is_direct": false, "least_direct_gap_eV": 3.31, "density_g_per_cm3": 2.02, "volume_Å3_per_atom": 24.3, "magnetic_order": "none", "dimensions_of_bonding": 3, "is_polar": false, "nearest_neighbours_Å": {"Na–H": 2.23, "Rb–H": 2.76, "K–H": 3.01}, "neighbours": {"Rb": "6 H at 2.76 to 3.15 Å [RbH₆ octahedron, uneven bonds, angles 75 to 97°]", "K": "6 H (4 at 3.01 and 2 at 3.19 Å) [distorted KH₆ trigonal prism]", "Na": "4 H (2 at 2.23 and 2 at 2.35 Å) [NaH₄ tetrahedron, angles 94 to 118°]", "H1": "4 Rb at 2.76 Å", "H2": "2 Na at 2.35 Å (118° apart), 2 Rb at 3.15 Å and 2 K at 3.19 Å", "H3": "1 Na at 2.23 Å, 3 Rb (1 at 2.88 and 2 at 3.02 Å) and 2 K at 3.01 Å"}, "shortest_distances_of_other_pairs_Å": {"Rb–Na": 3.62, "K–Na": 3.66, "Rb–Rb": 3.78}, "lowest_mixture_of_other_formulas": [{"formula": "RbH", "space_group": "Fm-3m", "share_of_atoms": 0.5, "formation_energy_eV_per_atom": -0.257, "structure_is_from": "the Materials Project"}, {"formula": "KH", "space_group": "Fm-3m", "share_of_atoms": 0.25, "formation_energy_eV_per_atom": -0.292, "structure_is_from": "the Materials Project"}, {"formula": "NaH", "space_group": "Fm-3m", "share_of_atoms": 0.25, "formation_energy_eV_per_atom": -0.288, "structure_is_from": "the Materials Project"}], "energy_above_that_mixture_meV_per_atom": 65}, "structure": {"cell": {"a": 4.025, "b": 13.487, "c": 14.324}, "sites": [["Rb", "8f", 0, 0.3667, 0.0404], ["K", "4c", 0, 0.1206, 0.25], ["Na", "4c", 0, 0.8474, 0.25], ["H", "4a", 0, 0, 0], ["H", "4c", 0, 0.4376, 0.25], ["H", "8f", 0, 0.2656, 0.6368]], "relaxed_in": "r²SCAN", "before_relaxation": {"source": "a calculated one from the Alexandria database", "space_group": "Cmcm", "cell": {"a": 4.009, "b": 13.48, "c": 14.269}, "sites": [["Rb", "8f", 0, 0.3675, 0.0405], ["K", "4c", 0, 0.1193, 0.25], ["Na", "4c", 0, 0.8471, 0.25], ["H", "4a", 0, 0, 0], ["H", "4c", 0, 0.4386, 0.25], ["H", "8f", 0, 0.2662, 0.6364]]}}, "notes_on_the_results": {"notes": ["Through its 4 H, Na shares corners with 2 Na (Na–H–Na 118°). That count leaves out Rb and K.", "No moments survive from a start with parallel spins.", "The band gap is indirect, from Γ to a point near k = (0.45, 1, 0). The least direct gap lies at a point near k = (0.45, 1, 0). Here k is in the reciprocal axes of the conventional cell."]}, "run_times": {"relaxation_and_ground_state": ["The learned potential PET-MAD, first guess at the structure, which DFT may not use (16 atoms): 9 s on 4 vCPUs (AMD EPYC).", "r²SCAN single point, 2 runs (16 atoms): 13 s (24 k-points, spin-polarised) and 17 s (96 k-points) on 4 vCPUs (Intel Xeon).", "r²SCAN relaxation (16 atoms, 24 k-points, 4 steps): 16 s on 4 vCPUs (Intel Xeon).", "r²SCAN single point with band energies (16 atoms, 24 k-points, bands at 60 k-points): 15 s on 16 vCPUs (Intel Xeon).", "r²SCAN single point with band energies, 2 runs (16 atoms, 24 k-points): 20 s (bands at 22 k-points) and 20 s (bands at 14 k-points) on 4 vCPUs (Intel Xeon).", "Together these used 10 vCPU-minutes."]}}